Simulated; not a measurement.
{"formula": "C4H4N4O2Zn", "space_group": "P2_1/c", "property": "surface energy and band edges", "of": {"face": "(1 1 -1)", "termination": "half a plane of O2H2, with N at 0.49 Å beneath it as cut"}, "method": {"name": "r²SCAN+rVV10 on a slab, with HSE06 for the band edges that are marked so", "program": "dft", "known_error": "In our tests on ten faces, ionisation energies were on average 0.4 eV off in HSE06 and 0.8 in r²SCAN, and up to 1.1 and 1.7 too low (MgO), and seven faces' affinities 0.3 and 0.4 eV off on average, and up to 0.9 and 1.2; the surface energy is untested."}, "notes": ["The band edges are the crystal's own, and leave out the face's states in the gap.", "The cut leaves half of one plane on each side, and a face that ends in a whole plane can have very different values.", "The cut breaks 1.7 Zn–N (1.98 Å) and 1.7 Zn–O (1.99 Å) bonds per nm², for the two new faces together.", "The slab is bare and stoichiometric. A learned potential (PET-OMat) chose its cut and starting positions, from which r²SCAN+rVV10 relaxed it, with its middle held. A reconstruction may have been missed.", "The remaining notes are on the crystal's structure and ground state.", "The gap in r²SCAN+rVV10 is typically 20 to 30% too narrow, by our tests."], "caution": "The crystal's structure or ground state is in some doubt; see the notes after the results.", "structure": {"cell": {"a": 6.6, "b": 10.367, "c": 8.742, "beta": 100.56}, "sites": [["Zn", "4e", 0.2321, 0.2462, 0.2786], ["C", "4e", 0.0238, 0.5153, 0.7754], ["C", "4e", 0.1745, 0.5742, 0.9024], ["C", "4e", 0.3583, 0.6276, 0.8385], ["C", "4e", 0.4756, 0.1804, 0.5371], ["O", "4e", 0.3114, 0.2259, 0.5716], ["O", "4e", 0.4945, 0.1747, 0.3959], ["N", "4e", 0.0287, 0.1048, 0.2223], ["N", "4e", 0.132, 0.0779, 0.812], ["N", "4e", 0.1283, 0.6145, 0.4015], ["N", "4e", 0.224, 0.506, 0.4217], ["H", "4e", 0.1022, 0.6527, 0.956], ["H", "4e", 0.2252, 0.5027, 0.9926], ["H", "4e", 0.3103, 0.7039, 0.7534], ["H", "4e", 0.428, 0.5527, 0.7762]], "relaxed_in": "r²SCAN+rVV10", "starting_structure": "a measured one from the Crystallography Open Database", "slab": {"atoms": 300, "thickness_A": 25.0, "surface_cell": {"a": 9.94, "b": 12.29, "gamma": 105.7}}}, "values": {"surface_energy_J_per_m2": 0.39, "ionisation_energy_eV": 7.66, "electron_affinity_eV": 2.4, "ionisation_energy_hse06_eV": 8.47, "electron_affinity_hse06_eV": 1.85, "gap_at_face_eV": 4.62, "filled_surface_states_above_valence_top_eV": 0.63, "tensile_surface_stress_averaged_over_directions_N_per_m": -0.1, "outer_atoms_move_out_from_slab_middle_A": {"H": 0.1, "O": -0.46}}, "ground_state": {"method": "r²SCAN+rVV10", "program": "dft", "energy_above_hull_meV_per_atom": 202, "magnetic_order": "none"}, "notes_on_the_results": {"notes": ["The remaining notes are on the crystal's structure and ground state.", "Its volume ends 5% smaller than in the measured structure from which it began."]}, "run_times": {"this_property": ["The learned potential PET-OMat, first guess at the structure, which DFT may not use (60 atoms): 26 s on 4 vCPUs (AMD EPYC).", "The learned potential PET-OMat, screening and relaxations of candidate slabs, 5 runs: from 10 s (at most 128 atoms) to 21 min (at most 200 atoms, 7 faces) on 16 vCPUs (AMD EPYC), summing to 50 min.", "r²SCAN+rVV10 relaxation in a fixed cell, 5 runs (cell with vacuum): from 83 s (180 atoms, 4 k-points, 9 steps) to 2.6 min (300 atoms, 4 k-points, 8 steps) on 16 vCPUs (AMD EPYC), summing to 10 min.", "r²SCAN+rVV10 single point, 10 runs: from 12 s (60 atoms, 28 k-points) to 2.1 min (300 atoms, 6 k-points, cell with vacuum) on 16 vCPUs (AMD EPYC), summing to 7.4 min.", "r²SCAN+rVV10 single point with band energies, 4 runs: from 8 s (60 atoms, 12 k-points, bands at 1 k-point) to 4.8 min (300 atoms, 6 k-points, bands at 14 k-points, cell with vacuum) on 16 vCPUs (AMD EPYC), summing to 9.7 min.", "HSE06 single point with band energies (60 atoms, 12 k-points, bands at 2 k-points): 28 s on 16 vCPUs (AMD EPYC).", "HSE06 single point, 2 runs (180 atoms, 2 k-points, cell with vacuum): 2.7 to 2.9 min each on 16 vCPUs (AMD EPYC).", "Together these used 22 vCPU-hours.", "These runs were for 3 cuts of its faces together."]}}